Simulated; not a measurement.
{"formula": "Rb2Pb2Ge2O7", "space_group": "P-3m1", "property": "orbital make-up of the electronic states", "method": {"name": "r²SCAN, with Löwdin's projections of the states", "program": "our DFT code", "known_error": "In our tests on 61 crystals, our DFT code and VASP agreed within 0.05 eV on a centre and 1 point on a share nine times in ten, but another choice of orbitals often changes a share by 10 to 60% of itself, and typically moves a centre by 0.1 eV, or by 0.3 for an early metal's d and 0.7 for a metal's p."}, "notes": ["Our DFT code projects the states on free atoms' orbitals, made orthogonal by Löwdin's method, and our own script averages over energy, so counts and shares are approximate.", "A shell's centre is the mean energy of the middle 80% of its filled states, over all its element's atoms, and its marks are the means around their 10% and 90% points. Its count includes its share of the bonds, so a formally empty shell has one too.", "What a shell has below the lowest energy that is counted, as in the 2s bands of N, O and F, is left out, so its count can be short.", "Energies are from the valence-band top, and states are counted down to −12 eV, or −17 for Rb 4p, Pb 6s and Ge 4s. A shell may have gaps between its marks, so its centre is a mean and needn't be a level. Weight in a distant band can pull a mark far out, and the centre too.", "The shares of the highest filled and the lowest empty state are means over any states that are degenerate with them. Those within 0.3 eV can differ, since a flatter band nearby can outweigh that state.", "The rest of the states lies in shells that aren't named, such as most elements' outer s, or in no orbital, as between the atoms. Most metals' empty p shells aren't projected on, so their neighbours' counts and shares take in part of that weight.", "These states are calculated without spin–orbit coupling, which would split Pb 6p and Rb 4p.", "The remaining notes are on the crystal's structure and ground state.", "The gap in r²SCAN is typically 20 to 30% too narrow, by our tests."], "structure": {"cell": {"a": 5.859, "c": 8.13}, "sites": [["Rb", "2d", "1/3", "2/3", 0.4134], ["Pb", "2d", "1/3", "2/3", 0.8822], ["Ge", "2c", 0, 0, 0.2188], ["O", "1a", 0, 0, 0], ["O", "6i", 0.1634, 0.8366, 0.7143]], "relaxed_in": "r²SCAN", "starting_structure": "a calculated one, made by putting other elements into a structure from the Materials Project or the Crystallography Open Database and relaxing it with the learned potential PET-OMat"}, "values": {"filled_shells": {"Rb 4p": {"electrons_per_atom": 6.0, "centre_eV": -8.68, "lower_mark_eV": -8.9, "upper_mark_eV": -8.4}, "Pb 6s": {"electrons_per_atom": 1.6, "centre_eV": -5.2, "lower_mark_eV": -7.5, "upper_mark_eV": -0.2}, "Pb 6p": {"electrons_per_atom": 1.2, "centre_eV": -2.04, "lower_mark_eV": -4.6, "upper_mark_eV": -0.2}, "Ge 4s": {"electrons_per_atom": 0.5, "centre_eV": -6.69, "lower_mark_eV": -9.1, "upper_mark_eV": -4.6}, "Ge 4p": {"electrons_per_atom": 1.0, "centre_eV": -3.52, "lower_mark_eV": -6.3, "upper_mark_eV": -2.1}, "O 2p": {"electrons_per_atom": 5.0, "centre_eV": -1.8, "lower_mark_eV": -5.2, "upper_mark_eV": -0.4}}, "shares_within_0.3_eV_of_the_valence_band_top_percent": {"O 2p": 69, "Pb 6s": 15, "Pb 6p": 12, "Ge 4p": 1, "the rest": 3}, "shares_within_0.3_eV_of_the_conduction_band_bottom_percent": {"Pb 6p": 69, "O 2p": 17, "Ge 4s": 1, "the rest": 11}, "shares_of_the_highest_filled_state_percent": {"O 2p": 62, "Pb 6s": 21, "Pb 6p": 13, "Ge 4p": 1, "the rest": 3}, "shares_of_the_lowest_empty_state_percent": {"Pb 6p": 71, "O 2p": 15, "Ge 4s": 1, "the rest": 12}}, "ground_state": {"method": "r²SCAN", "program": "our DFT code", "energy_above_hull_meV_per_atom": 0, "magnetic_order": "none"}, "notes_on_the_results": {"notes": ["The highest energy at which Rb 4p holds most of the states is −8.33 eV, and the next band begins 0.15 eV above that."]}, "run_times": {"this_property": ["Our DFT code, r²SCAN single point with density of states (13 atoms, 75 k-points, 847-point k-mesh for the density of states): 19 s on 16 vCPUs (Intel Xeon)."]}}